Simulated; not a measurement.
{"formula": "Tl2AlF5", "space_group": "Cmcm", "property": "Bader charges", "method": {"name": "r²SCAN, with Bader's analysis of the density", "program": "our DFT code", "known_error": "In our tests on over 100 crystals, our DFT code's and VASP's mean charges of an element differed by 0.01 e in the median, and by about 0.3 e at most, in perchlorates, where our DFT code's match a calculation with all the electrons."}, "notes": ["A Bader charge is not an oxidation state: in a salt it's usually smaller, and in an alloy it also counts how the atoms share the space.", "Our own script averages the atoms' charges, and gives any maximum of the density on a bond between two like atoms of a non-metal or metalloid to those atoms.", "The values leave out spin–orbit coupling.", "The remaining notes are on the crystal's structure and ground state.", "Without spin–orbit coupling, the gap in r²SCAN of a halide of Tl or Pb is typically about 10% too narrow.", "With spin–orbit coupling a gap in r²SCAN is usually too narrow, so it needn't be nearer the real one than the gap without."], "caution": "The crystal's structure or ground state is in some doubt; see the notes after the results.", "structure": {"cell": {"a": 8.831, "b": 8.831, "c": 7.456}, "sites": [["Tl", "8g", 0.2494, 0.252, 0.25], ["Al", "4a", 0, 0, 0], ["F", "4c", 0, 0.0042, 0.25], ["F", "8e", 0.203, 0, 0], ["F", "8f", 0, 0.203, 0.5048]], "relaxed_in": "r²SCAN", "starting_structure": "a measured one from the Crystallography Open Database"}, "values": {"mean_charges_e": {"Tl": 0.89, "Al": 2.64, "F": -0.88}, "mean_basin_volumes_Å3": {"Tl": 28.8, "Al": 3.0, "F": 14.3}}, "ground_state": {"method": "r²SCAN", "program": "our DFT code", "energy_above_hull_meV_per_atom": 12, "magnetic_order": "none"}, "notes_on_the_results": {"notes": ["The basins leave out 9% of the cell, where the density is under 0.001 electrons per bohr³.", "The remaining notes are on the crystal's structure and ground state.", "The crystal's relaxation moved far from the starting structure.", "Its volume ends 6% smaller and its cell's b ends 12% shorter than in the measured structure from which it began, which is beyond the usual error.", "The crystal's structure is within 0.1 Å of space group P4/mmm."]}, "run_times": {"this_property": ["Our DFT code, r²SCAN single point with Bader charges (16 atoms, 144 k-points): 24 s on 4 vCPUs (AMD EPYC)."]}}